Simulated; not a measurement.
{"formula": "CsYCoSe3", "space_group": "Cmcm", "property": "relaxed structure and formation energy", "method": {"name": "r²SCAN+rVV10", "program": "dft"}, "notes": ["A learned potential took the relaxation's first steps, and DFT finished it. No distortion of lower symmetry was looked for, except any that an order of spins or orbitals brings, so the crystal may be unstable against one.", "The hull is built from a list of measured and predicted phases of these elements, in the same method. Most of those were relaxed by a learned potential and then loosely by DFT, which in a few left the potential's cell as it was.", "In our tests the cohesive energies of 22 transition metals missed by 0.4 eV per atom on average, and a compound carries its elements' errors in proportion.", "A label such as Se1 counts that element's sites, in the structure's order.", "Our list of phases has no other structure of this formula, so none was compared.", "Its gap is called direct or indirect in the zone of the magnetic cell, which is twice as large as the crystal's primitive cell and folds its bands.", "Without a U, the gap in r²SCAN+rVV10 of a compound with moments on an open d shell can be several times too narrow.", "r²SCAN+rVV10 can choose the wrong magnetic order, or give one to a crystal that really has none."], "structure": {"cell": {"a": 4.099, "b": 15.787, "c": 10.842}, "sites": [["Cs", "4c", 0, 0.2598, 0.25], ["Y", "4a", 0, 0, 0], ["Co", "4c", 0, 0.5355, 0.25], ["Se", "4c", 0, 0.9468, 0.25], ["Se", "8f", 0, 0.3819, 0.5633]], "relaxed_in": "r²SCAN+rVV10", "before_relaxation": {"source": "a calculated one from the Alexandria database", "space_group": "Cmcm", "cell": {"a": 4.117, "b": 16.252, "c": 10.921}, "sites": [["Cs", "4c", 0, 0.2596, 0.25], ["Y", "4a", 0, 0, 0], ["Co", "4c", 0, 0.5337, 0.25], ["Se", "4c", 0, 0.9471, 0.25], ["Se", "8f", 0, 0.3852, 0.5665]]}}, "values": {"formation_energy_eV_per_atom": -1.474, "energy_above_hull_meV_per_atom": 0, "cohesive_energy_eV_per_atom": 4.51, "band_gap_eV": 1.02, "gap_is_direct": true, "least_direct_gap_eV": 1.02, "density_g_per_cm3": 4.9, "volume_Å3_per_atom": 29.23, "magnetic_order": "antiferromagnetic", "kind_of_order_is_decided_in_this_method": true, "net_moment_μB_per_formula_unit": 0.0, "dimensions_of_bonding": 3, "is_polar": false, "nearest_neighbours_Å": {"Co–Se": 2.41, "Y–Se": 2.84, "Cs–Se": 3.59}, "neighbours": {"Cs": "8 Se (2 at 3.59, 4 at 3.65 and 2 at 3.91 Å)", "Y": "6 Se (2 at 2.84 and 4 at 2.85 Å) [YSe₆ octahedron]", "Co": "4 Se (2 at 2.41 and 2 at 2.48 Å) [CoSe₄ tetrahedron, angles 108 to 114°]", "Se1": "2 Co at 2.48 Å (111° apart), 2 Y at 2.84 Å and 2 Cs at 3.59 Å", "Se2": "1 Co at 2.41 Å, 2 Y at 2.85 Å and 3 Cs (2 at 3.65 and 1 at 3.91 Å)"}, "shortest_distances_of_other_pairs_Å": {"Y–Co": 3.44}, "lowest_mixture_of_other_formulas": [{"formula": "CsYSe2", "space_group": "R-3m", "share_of_atoms": 0.667, "formation_energy_eV_per_atom": -2.045, "structure_is_by_analogy": true}, {"formula": "Co3Se4", "space_group": "Fd-3m", "share_of_atoms": 0.292, "formation_energy_eV_per_atom": -0.346, "structure_is_from": "the Materials Project"}, {"formula": "Co", "share_of_atoms": 0.042}], "energy_above_that_mixture_meV_per_atom": -10}, "notes_on_the_results": {"notes": ["Through its 6 Se, Y shares edges with 2 Y and 4 Co, and corners with 2 Y (Y–Se–Y 146°). Through its 4 Se, Co shares edges with 4 Y, and corners with 2 Co (Co–Se–Co 111°). That count leaves out Cs.", "The formation energy is relative to bcc Cs, hcp Y (ferromagnetic in r²SCAN+rVV10, unlike the real metal; the moments lower that metal by about 40 meV per Y atom), ferromagnetic fcc Co (lower in r²SCAN+rVV10 than its usual form) and trigonal Se.", "The relaxed crystal is itself among the listed phases, one from our own calculations."], "on_the_method": {"known_error": "On compounds with a large volume per atom in our tests, it missed measured formation enthalpies by 0.06 eV per atom and volumes by 1.7% on average. Its competing phases and elements may have used any of our builds. Put on one zero, their energies agreed within 0.13 meV per atom in nine of ten, but about one magnetic run in fifty ended in another state."}}, "run_times": {"relaxation_and_ground_state": ["The learned potential PET-OMat, first guess at the structure, which DFT may not use (12 atoms): 9 s on 4 vCPUs (AMD EPYC).", "r²SCAN+rVV10 single point, 5 runs (12 atoms, 48 k-points): from 20 s (spin-polarised) to 53 s (spin-polarised, light settings) on 4 vCPUs, summing to 3.1 min.", "r²SCAN+rVV10 single point, 10 runs (spin-polarised): from 10 s (24 atoms, 24 k-points, light settings) to 42 s (24 atoms, 60 k-points) on 16 vCPUs, summing to 3.1 min.", "r²SCAN+rVV10 relaxation, 2 runs (spin-polarised): 21 s (12 atoms, 81 k-points, 6 steps) and 28 s (24 atoms, 16 k-points, 4 steps) on 16 vCPUs.", "r²SCAN+rVV10 single point with band energies, 2 runs (24 atoms, 60 k-points, spin-polarised): 68 s (bands at 51 k-points) and 76 s (bands at 41 k-points) on 16 vCPUs (AMD EPYC).", "Together these used 1.9 vCPU-hours."]}}